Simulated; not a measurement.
{"material": "W₂B on Ga₂AsSb(001)", "family": "metallic compounds on III–V and II–VI semiconductors", "design": {"semiconductor": "Ga2AsSb", "face": "(001)", "contact": "W2B"}, "name": "W₂B on Ga₂AsSb(001)", "semiconductor": "Ga2AsSb", "semiconductor_face": "(001)", "contact": "W2B", "contact_structure": "relaxed from COD 1511333", "contact_space_group": "I4/mcm", "spin": "none, so any magnetic order is left out", "terminating_element": null, "segregated_element": null, "method": "Periodic cells of alternating semiconductor and contact, each with two interfaces and its own orientation of the contact, which takes the strain. The learned potential PET-MAD chose each cell's endings and arrangement. Our DFT code then relaxed all but the semiconductor's middle in r²SCAN (with that build's own PAW datasets, at 480 eV). That build's own runs of the bulk crystals set its energies and levels against tables of the crystals' lattices, energies of formation and HSE06 band edges. Those tables and the comparison with measurements were made beforehand, with older builds of our DFT code. A barrier joins r²SCAN's Fermi level to the bulk's HSE06 band edges through the electrostatic potential in that middle, with spin–orbit coupling in the valence edge. It and the interface energy are means of the cell's two interfaces. The interface energy is against the bulk semiconductor and the strained contact, whose strain energy is the learned potential's, at the chemical potentials given, which are in the middle of any range that is left free, and against the pure element for any added atoms. That with no reservoir has each cell at the potentials that favour it least, of those that the two crystals allow with the difference between the two mixed elements held as given. A relaxation has settled once its forces are under 0.12 eV/Å and the next step promises under 0.03 eV, or once they are under 0.35 eV/Å and two steps have gained under 0.03 eV.", "check_against_measurements": {"summary": "This method failed its comparison with measurements on such contacts. Against 47 published barriers of cleanly laid contacts on III–V crystals, nearly all pure metals and two on an antimony-covered face, it was 0.30 eV off (root mean square), and 0.19 eV too low on average. The difference between two contacts on one crystal was 0.22 eV off, which is worse than the 0.17 eV of predicting none, though the difference between two semiconductors under one metal did beat that. These compounds, the ordered alloys and interface energies are unchecked. So these values are this method's, and aren't known to be a real contact's.", "properties": {}}, "notes": ["with one cell, the barrier is that of the arrangement found, and another search could give a different one", "arsenic's chemical potential is against its layers as r²SCAN relaxed them, which lie much further apart than in grey arsenic", "every interface is clean and at 0 K; the search lets the outer 3 to 4 Å of each crystal mix, which for a reactive metal can take up most or all of the contact, as that may be only 11 Å thick", "the search is short and can miss the lowest arrangement, and the barriers have no image lowering or band bending", "the k-mesh is shifted to leave out the zone's centre, so states at a band's very edge aren't sampled; a negative barrier means that the Fermi level lies in the band, and its size is rough", "VASP supplied the band edges' small steps from the k-mesh to the true extrema, and the spin–orbit shift", "the two mixed elements' chemical potentials differ as the energies of formation of GaAs and GaSb do, or as nearly as the contact allows", "Ga₂AsSb is an ordered crystal, which stands for the alloy with equal parts", "a parent compound's calculated gap is 0.2 to 0.4 eV too narrow, so this crystal's is probably narrower than the real alloy's"], "caution": "Some of these results are doubtful; see the notes after them.", "electron_barrier_eV": 0.1, "hole_barrier_eV": 0.31, "hse06_band_gap_eV": 0.41, "interface_energy_J_per_m2": 2.16, "interface_energy_with_no_reservoir_J_per_m2": 2.16, "values_are": "means over the cells", "cells_without_a_result": 0, "barrier_standard_error_eV": 0.14, "barrier_standard_error_is": "from the 0.14 eV by which such a contact's cells usually scatter", "chemical_potentials_against_the_elements_eV": {"Ga": -0.2, "As": -0.63, "Sb": -0.2, "W": -0.2, "B": -0.4}, "cells": [{"contact_face": "(211)", "contact_strains_percent": [2.8, 1.6], "area_angstrom2": 69.7, "formula": "As15B24Ga32Sb17W48", "electron_barrier_eV": 0.1, "hole_barrier_eV": 0.31, "interface_energy_J_per_m2": 2.16, "rough_electron_barriers_at_the_semiconductors_upper_and_lower_faces_from_the_field_in_its_middle_eV": [0.01, 0.19], "depth_of_the_deepest_atom_whose_bonding_differs_from_the_bulks_angstrom": 6.0, "k_mesh": [4, 4, 1], "largest_force_eV_per_angstrom": 0.091, "relaxation_settled": true, "thickest_mixed_layer_angstrom": 0.0, "contact_atoms": 72, "contact_atoms_over_3.6_angstrom_from_the_semiconductors": 48, "structure_from_the_learned_potential": {"lattice_angstrom": [[-8.351, 0.0, 0.0], [-4.176, -8.351, 0.0], [-5.269, -3.411, 36.742]], "species": ["B", "B", "W", "W", "W", "W", "W", "W", "W", "W", "B", "B", "B", "B", "W", "W", "W", "W", "W", "W", "W", "B", "W", "B", "Ga", "Ga", "As", "As", "Ga", "Ga", "Sb", "Sb", "Sb", "Sb", "Ga", "Ga", "Ga", "Ga", "As", "As", "As", "As", "Ga", "Ga", "Ga", "Ga", "Sb", "Sb", "Sb", "Sb", "Ga", "Ga", "Ga", "Ga", "As", "As", "As", "As", "Ga", "Ga", "Ga", "Ga", "Sb", "Sb", "Sb", "Sb", "Ga", "Ga", "Ga", "Ga", "As", "As", "As", "As", "Ga", "Ga", "Ga", "Ga", "Sb", "Sb", "Sb", "Sb", "Sb", "Ga", "Ga", "Ga", "As", "Ga", "B", "W", "B", "W", "W", "W", "W", "W", "W", "W", "B", "B", "B", "B", "W", "W", "W", "W", "W", "W", "W", "W", "B", "B", "B", "B", "W", "W", "W", "W", "W", "W", "W", "W", "B", "B", "B", "B", "W", "W", "W", "W", "W", "W", "W", "W", "B", "B"], "cartesian_positions_angstrom": [[-4.212, -7.45, -17.105], [-6.307, -3.275, -17.096], [-8.493, -8.085, -16.951], [-2.216, -3.911, -16.94], [-7.796, -5.147, -16.535], [-1.518, -0.984, -16.526], [-5.025, -5.239, -16.536], [-7.11, -1.061, -16.524], [-4.28, -2.313, -16.233], [-10.553, -6.499, -16.191], [-6.528, -7.13, -15.976], [-8.624, -2.926, -15.917], [-8.384, -6.826, -15.054], [-2.119, -2.64, -15.022], [-4.342, -7.466, -14.751], [-6.436, -3.207, -14.735], [-3.676, -4.466, -14.391], [-3.058, -0.406, -14.359], [-9.304, -4.572, -14.336], [-5.782, -0.35, -14.329], [-6.494, -5.891, -14.05], [-4.479, -2.275, -13.964], [-8.63, -1.704, -13.93], [-10.753, -6.438, -13.9], [-8.797, -6.88, -12.766], [-2.586, -2.671, -12.671], [-7.54, -4.086, -12.522], [-5.682, -8.014, -12.464], [-4.264, -5.863, -12.378], [-6.309, -1.65, -12.092], [-8.6, -1.994, -10.473], [-4.174, -2.125, -10.426], [-8.967, -6.29, -10.128], [-3.466, -6.268, -9.943], [-8.381, -4.032, -8.758], [-4.223, -0.1, -8.706], [-8.319, -0.118, -8.645], [-4.111, -4.061, -8.643], [-10.404, -4.087, -7.236], [-6.27, -4.195, -7.375], [-10.432, -8.438, -7.235], [-2.106, 0.036, -7.344], [-10.435, -6.262, -5.913], [-6.27, -6.25, -5.935], [-6.265, -2.157, -5.897], [-2.085, -2.016, -5.891], [-8.351, -6.264, -4.326], [-4.176, -6.264, -4.326], [-4.176, -2.088, -4.326], [-8.351, -2.088, -4.326], [-8.351, -4.176, -2.748], [-4.176, -4.176, -2.748], [-4.176, 0.0, -2.748], [0.0, 0.0, -2.748], [-10.439, -4.176, -1.374], [-6.264, -4.176, -1.374], [-10.439, -8.351, -1.374], [-2.088, 0.0, -1.374], [-10.439, -6.264, -0.0], [-6.264, -6.264, -0.0], [-6.264, -2.088, -0.0], [-2.088, -2.088, -0.0], [-8.351, -6.264, 1.579], [-4.176, -6.264, 1.579], [-4.176, -2.088, 1.579], [-8.351, -2.088, 1.579], [-8.351, -4.176, 3.158], [-4.176, -4.176, 3.158], [-4.176, 0.0, 3.158], [0.0, 0.0, 3.158], [-10.439, -4.176, 4.531], [-6.264, -4.176, 4.531], [-10.439, -8.351, 4.531], [-2.088, 0.0, 4.531], [-10.23, -6.259, 6.122], [-6.258, -6.288, 6.034], [-6.292, -2.055, 5.781], [-1.91, -2.088, 5.807], [-4.12, -2.661, 7.058], [-8.27, -2.0, 7.488], [-4.093, -6.536, 7.848], [-7.593, -6.43, 8.708], [-4.857, -1.208, 9.285], [-7.428, -3.845, 9.263], [-10.229, -7.206, 9.325], [-4.514, -4.34, 9.292], [-1.901, -3.54, 9.66], [-0.818, -0.467, 9.665], [-7.346, -0.931, 11.148], [-9.161, -5.615, 11.159], [-5.274, -5.214, 11.208], [-2.85, -1.531, 11.207], [-5.808, -2.894, 11.303], [-6.486, -7.162, 11.438], [-3.714, -7.02, 11.409], [-8.515, -2.913, 11.551], [-5.159, 0.022, 11.816], [-3.13, -4.213, 11.826], [-6.969, -4.866, 11.864], [-0.734, -0.653, 12.002], [-3.251, -0.263, 13.157], [-9.533, -4.436, 13.18], [-7.197, -0.908, 13.365], [-5.164, -5.095, 13.398], [-7.967, -6.343, 13.562], [-4.492, -2.271, 13.621], [-10.764, -6.444, 13.625], [-1.726, -2.163, 13.645], [-7.31, -3.544, 13.965], [-5.22, -7.706, 13.988], [-5.033, 0.016, 14.105], [-2.972, -4.167, 14.135], [-5.375, -3.779, 15.35], [-7.46, 0.394, 15.344], [-9.396, -4.439, 15.489], [-3.137, -0.258, 15.476], [-3.887, -5.715, 15.808], [-5.963, -1.54, 15.795], [-8.72, -1.583, 15.861], [-6.648, -5.765, 15.855], [-3.208, -2.88, 16.171], [-9.465, -7.056, 16.159], [-7.279, -3.496, 16.335], [-5.202, -7.673, 16.351], [-9.517, -3.16, 17.465], [-7.437, -7.338, 17.469], [-5.315, -3.788, 17.663], [-7.398, 0.392, 17.662], [-8.12, -5.098, 17.98], [-1.865, -0.922, 17.985], [-4.621, -0.911, 18.019], [-10.889, -5.085, 18.02], [-7.426, -2.22, 18.386], [-5.34, -6.395, 18.394], [-3.284, -2.849, 18.56], [-9.516, -7.029, 18.533]]}, "structure_relaxed_in_r2scan": {"lattice_angstrom": [[-8.351, 0.0, 0.0], [-4.176, -8.351, 0.0], [-5.296, -3.433, 36.716]], "species": ["B", "B", "W", "W", "W", "W", "W", "W", "W", "W", "B", "B", "B", "B", "W", "W", "W", "W", "W", "W", "W", "B", "W", "B", "Ga", "Ga", "As", "As", "Ga", "Ga", "Sb", "Sb", "Sb", "Sb", "Ga", "Ga", "Ga", "Ga", "As", "As", "As", "As", "Ga", "Ga", "Ga", "Ga", "Sb", "Sb", "Sb", "Sb", "Ga", "Ga", "Ga", "Ga", "As", "As", "As", "As", "Ga", "Ga", "Ga", "Ga", "Sb", "Sb", "Sb", "Sb", "Ga", "Ga", "Ga", "Ga", "As", "As", "As", "As", "Ga", "Ga", "Ga", "Ga", "Sb", "Sb", "Sb", "Sb", "Sb", "Ga", "Ga", "Ga", "As", "Ga", "B", "W", "B", "W", "W", "W", "W", "W", "W", "W", "B", "B", "B", "B", "W", "W", "W", "W", "W", "W", "W", "W", "B", "B", "B", "B", "W", "W", "W", "W", "W", "W", "W", "W", "B", "B", "B", "B", "W", "W", "W", "W", "W", "W", "W", "W", "B", "B"], "cartesian_positions_angstrom": [[-4.186, -7.42, -17.052], [-6.307, -3.253, -17.026], [-8.505, -8.056, -16.904], [-2.216, -3.884, -16.902], [-7.779, -5.131, -16.489], [-1.509, -0.968, -16.486], [-5.024, -5.22, -16.501], [-7.116, -1.035, -16.498], [-4.271, -2.3, -16.199], [-10.538, -6.48, -16.145], [-6.544, -7.127, -15.934], [-8.614, -2.895, -15.853], [-8.33, -6.817, -15.023], [-2.074, -2.613, -14.997], [-4.34, -7.47, -14.728], [-6.451, -3.162, -14.689], [-3.7, -4.428, -14.369], [-3.064, -0.401, -14.326], [-9.313, -4.554, -14.313], [-5.822, -0.372, -14.29], [-6.463, -5.876, -14.029], [-4.47, -2.273, -13.94], [-8.68, -1.654, -13.824], [-10.755, -6.439, -13.878], [-8.868, -6.867, -12.745], [-2.672, -2.651, -12.623], [-7.531, -4.161, -12.476], [-5.703, -7.954, -12.42], [-4.181, -5.898, -12.396], [-6.334, -1.717, -12.086], [-8.659, -1.98, -10.518], [-4.209, -2.138, -10.409], [-8.948, -6.312, -10.133], [-3.442, -6.287, -9.962], [-8.411, -4.042, -8.798], [-4.227, -0.11, -8.69], [-8.302, -0.127, -8.667], [-4.114, -4.088, -8.648], [-10.409, -4.096, -7.239], [-6.28, -4.206, -7.382], [-10.433, -8.456, -7.221], [-2.098, 0.023, -7.345], [-10.435, -6.267, -5.923], [-6.272, -6.258, -5.941], [-6.265, -2.181, -5.9], [-2.084, -2.021, -5.898], [-8.351, -6.264, -4.326], [-4.176, -6.264, -4.326], [-4.176, -2.088, -4.326], [-8.351, -2.088, -4.326], [-8.351, -4.176, -2.748], [-4.176, -4.176, -2.748], [-4.176, 0.0, -2.748], [0.0, 0.0, -2.748], [-10.439, -4.176, -1.374], [-6.264, -4.176, -1.374], [-10.439, -8.351, -1.374], [-2.088, 0.0, -1.374], [-10.439, -6.264, 0.0], [-6.264, -6.264, 0.0], [-6.264, -2.088, 0.0], [-2.088, -2.088, 0.0], [-8.351, -6.264, 1.579], [-4.176, -6.264, 1.579], [-4.176, -2.088, 1.579], [-8.351, -2.088, 1.579], [-8.351, -4.176, 3.158], [-4.176, -4.176, 3.158], [-4.176, 0.0, 3.158], [0.0, 0.0, 3.158], [-10.439, -4.176, 4.531], [-6.264, -4.176, 4.531], [-10.439, -8.351, 4.531], [-2.088, 0.0, 4.531], [-10.759, -6.256, 5.8], [-6.26, -6.274, 6.117], [-6.323, -2.067, 5.833], [-1.967, -2.065, 5.896], [-4.17, -2.707, 7.118], [-8.289, -2.014, 7.56], [-4.032, -6.669, 7.823], [-7.552, -6.421, 8.832], [-4.821, -1.258, 9.375], [-7.348, -3.834, 9.332], [-10.187, -7.192, 9.382], [-4.422, -4.499, 9.345], [-1.886, -3.568, 9.718], [-0.765, -0.519, 9.757], [-7.335, -0.946, 11.204], [-9.112, -5.652, 11.239], [-5.233, -5.209, 11.225], [-2.824, -1.525, 11.265], [-5.816, -2.875, 11.38], [-6.441, -7.173, 11.449], [-3.673, -7.058, 11.482], [-8.506, -2.938, 11.645], [-5.169, -0.001, 11.861], [-3.115, -4.253, 11.877], [-6.964, -4.881, 11.931], [-0.741, -0.673, 12.078], [-3.269, -0.268, 13.192], [-9.527, -4.458, 13.226], [-7.221, -0.906, 13.442], [-5.158, -5.089, 13.427], [-7.972, -6.35, 13.592], [-4.491, -2.287, 13.698], [-10.752, -6.464, 13.709], [-1.74, -2.188, 13.688], [-7.297, -3.568, 14.004], [-5.217, -7.738, 14.031], [-5.042, -0.005, 14.161], [-2.971, -4.186, 14.179], [-5.367, -3.784, 15.379], [-7.457, 0.392, 15.387], [-9.372, -4.426, 15.523], [-3.108, -0.248, 15.507], [-3.89, -5.718, 15.842], [-5.969, -1.542, 15.844], [-8.71, -1.585, 15.921], [-6.641, -5.769, 15.902], [-3.219, -2.899, 16.209], [-9.473, -7.066, 16.192], [-7.265, -3.501, 16.364], [-5.183, -7.678, 16.376], [-9.53, -3.17, 17.499], [-7.438, -7.336, 17.494], [-5.335, -3.8, 17.7], [-7.408, 0.382, 17.698], [-8.141, -5.105, 18.0], [-1.885, -0.929, 18.009], [-4.619, -0.91, 18.047], [-10.904, -5.094, 18.054], [-7.444, -2.238, 18.424], [-5.35, -6.421, 18.431], [-3.321, -2.855, 18.591], [-9.538, -7.036, 18.56]]}}], "notes_on_the_results": {"notes": ["at electron barriers under 0.19 eV the Fermi level is inside r²SCAN's own conduction band, whose electrons may hold the barrier up", "along (001) this ordered alloy is a stack of pure planes, and the search tried only three of each face's four endings, so which parent compound's layer meets the contact, and a surplus of up to a plane, may come from that limit or from only a slight preference"]}, "run_times": ["structure search with the learned potential PET-MAD, 4 runs (125 to 213 atoms): 757 to 1,363 s each on 16 vCPUs (AMD EPYC).", "r²SCAN relaxation of a contact's cell in our DFT code (136 atoms): 186 s on 16 vCPUs (Intel Xeon).", "r²SCAN single point of a contact's cell in our DFT code (136 atoms): 146 s on 32 vCPUs (AMD EPYC).", "r²SCAN single point of the bulk semiconductor in our DFT code (4 atoms): 6 s on 16 vCPUs (Intel Xeon).", "r²SCAN single points of the bulk references in our DFT code, 7 runs (1 to 12 atoms): 4 to 47 s each on 8 vCPUs (AMD EPYC, Intel Xeon)."]}